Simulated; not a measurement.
{"film": "amorphous InGaZnO₄ of low density (4.75 g/cm³)", "defect": "one added H", "method": "Plane-wave PAW DFT in VASP 6.6.1, with the potentials In_d, Ga_d_GW, Zn, O and H, at 450 eV, in a periodic amorphous cell of about 72 metal atoms, made self-consistent at the one k-point (¼, ¼, ¼). Each run begins with a rough one in PBEsol, which in a charged cell gives a BRMIX warning, as it starts from neutral atoms. Every run is a single point at a structure that r²SCAN relaxed in our DFT code, in a cell that a learned potential had quenched. A defect's structure is a minimum from a search about one site. It needn't be the lowest there, nor its charge the stable one. The cell has one defect for about 100 O, and a uniform background cancels any charge. Its O are matched to the perfect film's by the least movement, which also names any vacant site, and a distance from the defect is from the nearest of that site and its H. r²SCAN and LAK are meta-GGAs, and HSE06 is a screened hybrid. A quadrupole coupling, as NMR sees it, is C_Q = eQV_zz/h, where V_zz is the largest principal value in size of the electric field gradient at the nucleus, with the atoms at rest and no spin. η is that tensor's asymmetry, from 0 to 1, and near 1 the sign of C_Q means little. Q is 2.85783 for ²H, −25.58 for ¹⁷O, 772 for ¹¹⁵In, 107 for ⁷¹Ga and 122 for ⁶⁷Zn, in mb (Pyykkö, Mol. Phys. 116, 1328, 2018), the last good to 8%. The cores are frozen, so their polarisation is left out. The atoms described are any H, any hydroxyl's O, the nearest metal to any H on metal and, where electrons are trapped, the nearby metal or pair of metals whose spheres gain most s electrons in r²SCAN. Beside an H, those must also match the metals that hold the electrons in our DFT code. If that leaves no O or no metal, the most changed one is added, which is that within 4 Å whose 1s level the defect moves most, up or down. In, Ga and Zn count as bonded to O within 2.65, 2.35 and 2.5 Å, and to H within 2.45, 2.2 and 2.25, and H to O within 1.3.", "film's_making": "The film is modelled by 8 cubic, periodic and stoichiometric cells of 168 atoms, with no surface and no hydrogen of their own. A learned potential cooled each from a melt, at 10 K/ps from 1,900 to 700 K, in a swollen box that it then released, which left it less dense, with wider voids. r²SCAN relaxed the cells to zero pressure, though a cube keeps a shear stress of about 1 GPa, and aged them: it put a vacancy (neutral, and +2) or a proton at each O, or a hydride beside each metal atom, relaxed, undid that and relaxed again, and kept any form that was over 0.04 eV lower with no O–O or metal–metal bond. A wider search can still find lower ones. A sputtered or ALD film isn't made so, and its structure may differ.", "known_errors": "Against PySCF's r²SCAN with all electrons in 11 small molecules, the gradients at In, Ga and Zn were on average 10 to 12% too small with the usual potentials, and 2 to 4% with semicore ones, which free the next s and p shells. With either they were about 4% too small at O, and 3% too large at H. In four cells of amorphous InGaZnO₄, semicore potentials raised In's by 10%, Ga's by 9% and Zn's by 4%. No value here is corrected for that. In five defects' cells with the usual potentials, a cutoff of 600 eV or four k-points moved an element's in r²SCAN by under 1% on average. No larger cell was tried, and no second code has repeated a film.", "lab_check": "Against seven measured couplings of Zn, Ga and O in crystalline oxides and hydroxides, r²SCAN's median miss was 20%, which misses our bar of 15%, LAK's 20% and HSE06's 18%. r²SCAN's were 20 to 26% too small at three Ga, 43% at the one Zn, and up to 17% too large at three O. With semicore potentials, which we tried afterwards, its median miss was 18%. We found none at In or H, or in a film.", "series": "Quadrupole couplings: added H atoms in amorphous InGaZnO₄ of low density (4.75 g/cm³)", "cell": {"name": "cell 3, site 119", "atoms_with_no_defect": "In24 Ga24 Zn24 O96", "side_Å": 13.65, "film's_density_g/cm³": 4.75}, "charge": "−1", "hydrogen_is": "H on metal", "atoms_within_4_Å_of_the_defect_or_described_below,_by_their_numbers_in_this_cell,_xyz_in_Å": "H 168: 0.00 0.00 0.00; Zn 63: 1.05 -0.72 1.13; In 15: -1.63 -0.67 -0.40; O 145: 1.75 -1.78 -0.61; O 82: -2.24 0.67 1.30; O 75: -1.01 2.55 -0.43; O 112: -0.72 -1.37 -2.39; Zn 55: 0.86 2.80 -0.03; O 119: 2.13 1.73 -1.10; O 122: 0.74 0.05 2.91; In 8: 2.90 -0.20 -1.22; O 118: 2.98 -0.07 1.06; O 124: 0.43 -2.51 1.97; Ga 42: 0.68 -2.52 -1.98; In 16: -1.22 0.51 3.12; O 103: -2.31 -2.49 0.25; Ga 39: -2.57 2.27 0.50; O 95: -3.25 0.11 -1.38; O 164: 2.03 3.02 1.46; O 86: 0.04 -3.86 -0.94", "about_this_form": ["This form came from a search for H on metal, which usually isn't the lowest at this charge: in r²SCAN a hydroxyl beside a metal–metal bond is often lower."], "nuclei": [{"nucleus": "²H of atom 168", "is": "an H on metal", "neighbours_(and_how_many_O_each_metal_has)": "Zn at 1.71 Å (4 O), In at 1.81 Å (4 O); nearest O at 2.57 and 2.68 Å", "C_Q_MHz": {"r²SCAN": 0.061, "LAK": 0.063, "HSE06": 0.063}, "η": {"r²SCAN": 0.36, "LAK": 0.35, "HSE06": 0.38}}, {"nucleus": "¹⁷O of atom 86", "is": "the most changed O within 4 Å", "neighbours_(and_how_many_O_each_metal_has)": "Ga at 1.82 Å (4 O), Zn at 1.92 Å (4 O), In at 2.14 Å (6 O)", "from_the_defect_Å": 3.97, "in_the_perfect_film": "Ga at 1.80 Å (4 O), Zn at 1.97 Å (4 O), In at 2.13 Å (5 O)", "moved_from_there_Å": 0.29, "in_the_perfect_film_in_r²SCAN": {"C_Q_MHz": 5.78, "η": 0.23}, "C_Q_MHz": {"r²SCAN": 5.21, "LAK": 4.92, "HSE06": 5.4}, "η": {"r²SCAN": 0.26, "LAK": 0.27, "HSE06": 0.24}}, {"nucleus": "⁶⁷Zn of atom 63", "is": "the nearest metal to an H on metal", "neighbours": "O at 1.97, 2.03, 2.06 and 2.16 Å; H at 1.71 Å; nearest metal In at 2.99 Å", "from_the_defect_Å": 1.71, "in_the_perfect_film": "O at 1.91, 1.92, 1.98 and 1.99 Å; nearest metal In at 2.90 Å", "moved_from_there_Å": 0.1, "in_the_perfect_film_in_r²SCAN": {"C_Q_MHz": 21.9, "η": 0.91}, "C_Q_MHz": {"r²SCAN": -14.7, "LAK": -14.6, "HSE06": -14.9}, "η": {"r²SCAN": 0.98, "LAK": 0.97, "HSE06": 0.94}}], "other_atoms_within_4_Å": {"columns": "the atom (and its neighbours), its distance from the defect in Å, C_Q in MHz in the perfect film in r²SCAN, the same here in r²SCAN, LAK and HSE06, and η here in r²SCAN", "rows": ["In 15 (4 O and 1 H, was 5 O) 1.81 -140 233 233 242 0.87", "O 145 (In2GaZn) 2.57 3.44 3.83 3.57 4.04 0.95", "O 82 (In2Ga) 2.68 5.71 5.38 4.95 5.56 0.25", "O 75 (InGaZn) 2.78 4.37 4.87 4.55 5.03 0.66", "O 112 (InGa2) 2.84 5.00 5.50 4.99 5.77 0.25", "Zn 55 (4 O) 2.93 34.8 32.9 33.4 33.5 0.64", "O 119 (InZn3) 2.96 -2.58 -2.70 -2.43 -2.90 0.43", "O 122 (In2Zn) 3.00 -3.24 -3.78 -3.53 -3.99 0.83", "In 8 (5 O, was 6 O) 3.15 -201 -263 -259 -280 0.56", "O 118 (In2Zn2) 3.16 2.29 1.54 1.44 1.65 0.13", "O 124 (In3Zn, was In2Zn) 3.22 -3.10 1.52 1.48 1.62 0.94", "Ga 42 (4 O) 3.27 26.4 -16.3 -16.3 17.1 0.99", "In 16 (4 O) 3.39 266 218 217 232 0.96", "O 103 (In2Zn) 3.40 5.40 5.26 4.88 5.43 0.37", "Ga 39 (4 O) 3.46 -17.6 18.3 18.3 18.8 0.59", "O 95 (InGa2) 3.53 5.45 5.27 4.87 5.45 0.37", "O 164 (GaZn2) 3.92 5.29 5.06 4.69 5.21 0.33"]}, "run_times": ["r²SCAN ground state, with core levels and field gradients, in VASP, 2 runs (168 to 169 atoms): 738 to 928 s each on 16 vCPUs (AMD EPYC, Intel Xeon).", "LAK ground state, with core levels and field gradients, in VASP (169 atoms): 1,074 s on 16 vCPUs (AMD EPYC).", "HSE06 ground state, with core levels and field gradients, in VASP (169 atoms): 2,466 s on 16 vCPUs (AMD EPYC)."]}